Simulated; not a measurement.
{"formula": "Sr2WN3", "space_group": "P-1", "property": "spin–orbit splittings at the band edges", "method": {"name": "r²SCAN with spin–orbit coupling", "program": "dft", "known_error": "In our tests on 11 semiconductors with no atom heavier than tellurium, r²SCAN's split-off energies were typically 5% under the measured ones (in Carrier and Wei, arXiv:cond-mat/0403409), while its gaps are usually too narrow, and its spin splittings have had only one test against measurement (Sakano et al., arXiv:1205.3005)."}, "notes": ["The bands, and so the gap, were made self-consistent with spin–orbit coupling, with no atom moved.", "The crystal has an inversion, which with time reversal keeps every level twofold, so no band's spins are split.", "Coordinates of k are in the reciprocal axes of the conventional cell.", "The remaining notes are on the crystal's structure and ground state.", "The gap in r²SCAN is typically 20 to 30% too narrow, by our tests."], "structure": {"cell": {"a": 5.939, "b": 6.154, "c": 6.884, "alpha": 72.69, "beta": 68.51, "gamma": 63.92}, "sites": [["Sr", "2i", 0.0822, 0.1923, 0.1815], ["Sr", "2i", 0.3457, 0.5648, 0.2892], ["W", "2i", 0.3482, 0.0629, 0.6935], ["N", "2i", 0.0988, 0.3662, 0.7548], ["N", "2i", 0.3129, 0.9036, 0.4917], ["N", "2i", 0.4106, 0.829, 0.9239]], "relaxed_in": "r²SCAN", "starting_structure": "a guess, made by putting other elements into another crystal's structure, and relaxing or resizing it with learned potentials"}, "values": {"r²SCAN_gap_without_the_coupling_eV": 1.15, "r²SCAN_gap_with_the_coupling_eV": 1.16, "valence_top_at": "near k = (0.08, 0.29, −0.21)", "conduction_bottom_at": "near k = (0.04, −0.3, 0.19)", "valence_spin_splitting_meV": 0, "valence_spin_splitting_coefficient_α_eV_Å": 0, "conduction_spin_splitting_meV": 0, "conduction_spin_splitting_coefficient_α_eV_Å": 0}, "ground_state": {"method": "r²SCAN", "program": "dft", "energy_above_hull_meV_per_atom": 31, "magnetic_order": "none"}, "notes_on_the_results": {"notes": ["Without the coupling, neither edge is a threefold level that lies clear of the other bands, so no split-off energy is given."]}, "run_times": {"this_property": ["r²SCAN+SOC single point with band energies (12 atoms, 48 k-points, with a search for the band edges over many further k-points): 15 s on 16 vCPUs (AMD EPYC)."]}}